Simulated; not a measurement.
{"fragment": "NH2", "formula": "H2N", "face": "Pt(111)", "about": "Part of a network of reactions for the thermal atomic layer deposition of Pt on itself. The slab was cut from the crystal at rev-vdW-DF2's lattice (a = 3.954 Å), and is 6.8 Å thick, with its lowest 50% of atoms held. In rev-vdW-DF2's tests of this slab with Cl, CO and an adatom, a finer k-mesh than the energies' moved an energy of adsorption by up to 0.02 eV (1.5%), a wider cell (where the site was the same) by 0.03 eV (1.7%), and more held layers by 0.04 eV (2.7%), where the percentages are of those energies' mean size.", "method": "Plane-wave PAW DFT. rev-vdW-DF2 made the structures and vibrations, from starts that learned potentials proposed, and r²SCAN+rVV10, optB88-vdW and RPBE are single points on those structures. optB88-vdW is close kin to rev-vdW-DF2, so their agreement shows little, and RPBE has no dispersion, so it binds large fragments too weakly. A star marks what is adsorbed. Each fragment is alone in its cell on a clean face, where a film that grows is crowded and rough. Energies are electronic, with no zero-point energy unless they say so. The slab is Pt76, with its lowest 38 atoms held, in a cell of 1.29 nm² by 22.5 Å, with a dipole correction. Its k-mesh is 2×2 shifted for structures and 3×3 shifted for energies, which are extrapolated from a Gaussian smearing of 0.2 eV. Each energy had a search for lower electronic states. rev-vdW-DF2's also tested for a magnet, and the other methods have spin only where it found one. Free molecules and solids were relaxed in rev-vdW-DF2 too, in cells and meshes of their own, and each method has one cutoff for them and the slab. Atoms count as bonded within 1.22 times the sum of their covalent radii plus 0.1 Å, and hollows of different stacking aren't told apart. Wavenumbers are with the slab held still, so by the reduced mass the stretch of a bond to one of its atoms is too low, by up to about half where that atom is much the lighter.", "search": "The learned potential PET-MAD relaxed 32 starts, which were made by docking it at random sites. It then tried 16 changes to the lowest. Another learned potential relaxed 96 more starts. DFT relaxed 2 of the proposed structures.", "known_errors": ["Against 9 binding energies of H, O and small molecules on Ru, Rh and Ir, derived from measurements, the mean absolute error was 0.33 eV (29% of the mean size) in rev-vdW-DF2, 0.49 (43%) in r²SCAN+rVV10, 0.33 (29%) in optB88-vdW and 0.29 (25%) in RPBE. In rev-vdW-DF2, all of them were too strong. RPBE's error is mostly that of NH₃ and two alkanes, which it binds too weakly or not at all. In rev-vdW-DF2, 7 differences between them of over 0.2 eV (0.61 on average) were 25% off, and 100% had the right sign. So rev-vdW-DF2 missed our pass mark (0.2 eV and 25%, with differences under 50% off and 85% right in sign). Trends between faces are barely tested. No measured case had a halogen, a precursor or a large ligand, or was on Mo or a compound.", "A random 75 early fragments were searched again, about three times as hard and from another seed. In rev-vdW-DF2 that found a state over 0.1 eV lower (3% of a mean formation energy) in 6 of them, by at most 0.8 eV. The larger ones among them had had about 50 to 65 starts on PET-MAD, where later ones have 112."], "formation_energy_eV": {"reaction": "NH3(g) → NH2* + 0.5 H2(g)", "rev-vdW-DF2": -0.17, "r²SCAN+rVV10": -0.31, "optB88-vdW": -0.14, "RPBE": 0.44, "range": "0.75 eV, 283% of their mean size (0.17 eV without RPBE)", "signs": "differ, but only by RPBE's"}, "in_rev-vdW-DF2": {"bonded": "N to 2 Pt", "bonds_to_the_slab_Å": {"N1–Pt(s)": [2.07, 2.07]}, "own_bonds_Å": {"N1–H2": 1.02, "N1–H3": 1.02}, "bader_charge_e": -0.12, "bader_charges_e": {"N1": -0.91, "H2": 0.4, "H3": 0.4}, "work_function_eV": {"clean": 5.95, "with_it": 5.44}, "d_band_centre_of_the_bonded_atoms_when_clean_eV": -2.18, "largest_move_of_a_slab_atom_Å": 0.15, "wavenumbers_cm-1": "212 354 477 693 770 812 1476 3333 3434", "poses_and_their_eV_above_it_on_the_structures_mesh": [["N to 2 Pt", 0.0], ["N to 1 Pt", 0.6]], "structure_Å": "N1 0.00 0.00 1.62; H2 -0.34 -0.79 2.16; H3 0.32 0.75 2.24; Pt(s) -1.26 0.67 0.11; Pt(s) 1.35 -0.46 0.11"}, "run_times": ["a search for a fragment's poses with the learned potential PET-MAD (79 atoms): 113 s on 16 vCPUs (AMD EPYC).", "relaxations with a learned potential, and not DFT (79 atoms): 9 s on one shared H100.", "rev-vdW-DF2 relaxation of a slab, 3 runs (76 to 79 atoms): 85 to 128 s each on 16 vCPUs (AMD EPYC, Intel Xeon).", "rev-vdW-DF2 single point on a slab, with a search for lower electronic states, 3 runs (76 to 79 atoms): 46 to 1,285 s each on 16 vCPUs (AMD EPYC, Intel Xeon).", "r²SCAN+rVV10 single point on a slab, with a search for lower electronic states, 2 runs (76 to 79 atoms): 208 to 566 s each on 16 vCPUs (AMD EPYC, Intel Xeon).", "optB88-vdW single point on a slab, with a search for lower electronic states, 2 runs (76 to 79 atoms): 70 to 71 s each on 16 vCPUs (AMD EPYC).", "RPBE single point on a slab, with a search for lower electronic states, 2 runs (76 to 79 atoms): 78 to 87 s each on 16 vCPUs (AMD EPYC, Intel Xeon).", "rev-vdW-DF2 force constants of an adsorbate by finite differences in the DFT code (79 atoms): 977 s on 16 vCPUs (Intel Xeon)."]}